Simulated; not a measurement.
{"formula": "Ca4PrO(BO3)3", "space_group": "Cm", "property": "Bader charges", "method": {"name": "r²SCAN, with Bader's analysis of the density", "program": "our DFT code", "known_error": "In our tests on ten compounds of lanthanides with 4f in the core, our DFT code's charge on the lanthanide was 0.03 to 0.08 e higher than VASP's, and no other element's differed by more."}, "notes": ["Sites are numbered by element in the order of the structure's list, and are given only where an element's atoms differ by 0.05 e or more.", "A Bader charge is not an oxidation state: in a salt it's usually smaller, and in an alloy it also counts how the atoms share the space.", "Our own script averages the atoms' charges, and gives any maximum of the density on a bond between two like atoms of a non-metal or metalloid to those atoms.", "The remaining notes are on the crystal's structure and ground state.", "Pr is calculated as trivalent, with its 4f electrons held in the core, so their moment and levels are left out. Its PAW file is pslibrary's, regenerated with an added f projector that was set by agreement with VASP.", "Pr's filled 4f level can really lie above the anions' bands, and narrow the gap greatly.", "The gap in r²SCAN is usually too narrow, unless a real 4f level lies inside it."], "structure": {"cell": {"a": 8.139, "b": 16.001, "c": 3.617, "beta": 101.4}, "sites": [["Ca", "4b", 0, 0.1139, 0], ["Ca", "4b", 0.1275, 0.3184, 0.336], ["Pr", "2a", 0.3548, 0, 0.6662], ["B", "2a", 0.7399, 0, 0.3753], ["B", "4b", 0.3122, 0.1953, 0.7572], ["O", "2a", 0.1744, 0, 0.0841], ["O", "2a", 0.5671, 0, 0.277], ["O", "4b", 0.1587, 0.8308, 0.5583], ["O", "4b", 0.325, 0.4251, 0.4242], ["O", "4b", 0.3237, 0.27, 0.9473], ["O", "4b", 0.4537, 0.1467, 0.7606]], "relaxed_in": "r²SCAN", "starting_structure": "a measured one from the Crystallography Open Database"}, "values": {"mean_charges_e": {"Ca": 1.62, "Pr": 2.24, "B": 2.4, "O": -1.59}, "charges_of_unlike_sites_e": {"O1": -1.45, "O2": -1.6, "O3": -1.61, "O4": -1.6, "O5": -1.61, "O6": -1.6}, "mean_basin_volumes_Å3": {"Ca": 11.9, "Pr": 17.4, "B": 1.6, "O": 16.1}}, "ground_state": {"method": "r²SCAN", "program": "our DFT code", "energy_above_hull_meV_per_atom": 0, "magnetic_order_without_4f_moments": "none"}, "run_times": {"this_property": ["Our DFT code, r²SCAN single point with Bader charges (18 atoms, 192 k-points): 24 s on 16 vCPUs (AMD EPYC)."]}}